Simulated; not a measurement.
{"formula": "RbRh(SeO4)2", "space_group": "R-3", "property": "refractive index and optical absorption", "method": {"name": "r²SCAN by independent particles, moved to HSE06's gap, without excitons, local fields, phonons or spin–orbit coupling", "program": "dft", "known_error": "In our tests on 54 crystals with direct gaps over 1.2 eV, it missed the refractive index measured below the gap by 3% on average, while Abbe numbers were about a quarter too high, and absorption near the edge was often only half the measured."}, "notes": ["If this gap lies between the filled and the empty d levels of Rh, excitations within that shell can absorb light far below it.", "The onsets share the error of HSE06's gap. In our tests on 13 compounds of Ru, Rh or Os without moments, to which it gave under 2.3 eV, HSE06's gap was always wider than the measured one, by 0.35 eV on average.", "Coordinates of k are in the reciprocal axes of the conventional cell.", "The remaining notes are on the crystal's structure and ground state.", "In our tests on compounds of Rh, Ir, Pd, Pt or Au with oxygen or a halogen, the gap in r²SCAN was typically 30 to 50% narrower than HSE06's, which may itself be too wide."], "values": {"refractive_index_at_long_wavelengths": 1.85, "electronic_permittivity": 3.44, "refractive_index_at_589_nm": 1.9, "refractive_index_at_589_nm_by_polarisation": {"across c": 1.91, "along c": 1.87}, "birefringence_at_long_wavelengths": 0.033, "birefringence_at_589_nm": 0.042, "abbe_number": 27, "onset_of_direct_absorption_at_1_per_μm_eV": 4.01, "onset_above_band_gap_eV": 0.15, "onset_of_direct_absorption_at_10_per_μm_eV": 4.27, "direct_absorption_at_589_nm_per_μm": 0, "efficiency_of_an_ideal_solar_cell_0.5_μm_thick_by_direct_absorption_percent": 0.0}, "structure": {"cell": {"a": 4.911, "c": 26.084}, "sites": [["Rb", "3a", 0, 0, 0], ["Rh", "3b", 0, 0, 0.5], ["Se", "6c", 0, 0, 0.2328], ["O", "6c", 0, 0, 0.2949], ["O", "18f", -0.0029, 0.3454, 0.12]], "relaxed_in": "r²SCAN", "starting_structure": "a calculated one from the Alexandria database"}, "ground_state": {"method": "r²SCAN", "program": "dft", "energy_above_hull_meV_per_atom": 3, "magnetic_order": "none"}, "notes_on_the_results": {"notes": ["Every transition is moved up by 1.64 eV, which makes the least direct gap 3.89 eV, as in HSE06. The band gap in HSE06 is 3.86 eV, and without phonons nothing is absorbed between the two.", "The transition across r²SCAN's least direct gap, at a point near k = (0.24, 0.14, 1.34), is forbidden or nearly so: its Kane energy 2|p|²/m is under 0.01 eV. No transition at that point up to 3.0 eV higher has a mean Kane energy of 1 eV.", "Some polarisation reaches 1 per μm at 4.00 eV, and at 4.29 eV all of them do, a spread of 0.29 eV. By axis, it is first reached at 4.00 eV across c and 4.29 eV along c.", "Up to 11 eV, the mean ε₂, smoothed by 0.1 eV, has peaks of 1.3 at 4.4 eV, 4.3 at 6.0 eV, 5.5 at 6.9 eV and 2.3 at 10.2 eV."]}, "run_times": {"this_property": ["HSE06 single point with band energies (12 atoms, 50 k-points, bands at 5 k-points): 14 s on 16 vCPUs (AMD EPYC).", "r²SCAN single point with independent-particle optics (12 atoms, 108 k-points, 97 bands, k·p interpolation between the k-points): 21 s on 4 vCPUs (AMD EPYC).", "r²SCAN single point with independent-particle optics (12 atoms, 108 k-points, 1 k-point for the optics, 23 empty bands): 14 s on 4 vCPUs (Intel Xeon).", "Together these used 6.1 vCPU-minutes."]}}